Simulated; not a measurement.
{"formula": "Ba2P2O7", "space_group": "Pnma", "property": "lattice thermal conductivity", "of": {"temperature_K": 600}, "method": {"name": "the phonons' Boltzmann equation with three-phonon, four-phonon and isotope scattering, and wave-like tunnelling between branches, on forces from r²SCAN", "program": "The DFT code, phono3py 4.13 and FourPhonon 1.3, with our own scripts for the force constants", "known_error": "In our test of r²SCAN near 300 K on 7 crystals with such strongly damped phonons, it was typically a factor of 1.4 from the measured value, and mostly too low."}, "notes": ["The conductivity is a mean over directions, for the perfect lattice as it is at 0 K, whether or not that survives to this temperature.", "The force constants were fitted to the forces in 36 randomly displaced supercells, with Born charges found by perturbation theory with r²SCAN.", "The strongest bonds set the cubic forces' share, which says little of a loosely held atom.", "The carriers' medians are weighted by the heat that each mode carries, and that of the free path needn't be the product of the other two. These medians follow whichever modes still carry the heat, so more scattering can raise them.", "Branches are counted from the lowest at each wavevector.", "The phonons' mesh has 105 wavevectors, and a listed mode's share of the heat is that of all its equivalent wavevectors together. The modes nearest Γ also stand for the longer waves that the mesh misses, so their shares, and those of the lowest frequencies, depend on the mesh. The four-phonon rates are sampled at random, so the lifetime and share of a mode that is scattered mostly that way can be far off.", "Tunnelling between branches is in the conductivity, and is left out of the shares of the heat and of the medians.", "The grains' walls are taken to scatter every phonon. The values by axis within one grain have the bulk crystal's tunnelling.", "An element's sites are numbered in the order in which the structure lists them.", "Wavevectors q are in the reciprocal axes of the conventional cell.", "The remaining notes are on the crystal's structure and ground state.", "The gap in r²SCAN is typically 20 to 30% too narrow, by our tests."], "caution": "Some of these results are doubtful; see the notes after them.", "structure": {"cell": {"a": 9.314, "b": 5.622, "c": 13.87}, "sites": [["Ba", "4c", 0.1389, 0.25, 0.0826], ["Ba", "4c", 0.1582, 0.25, 0.7545], ["P", "4c", 0.0472, 0.25, 0.3147], ["P", "4c", 0.2814, 0.25, 0.4569], ["O", "4c", 0.1173, 0.25, 0.4213], ["O", "4c", 0.2736, 0.25, 0.5666], ["O", "4c", 0.3865, 0.25, 0.1687], ["O", "8d", 0.0963, 0.0258, 0.2623], ["O", "8d", 0.1443, 0.5266, 0.919]], "relaxed_in": "r²SCAN", "starting_structure": "a measured one from the Crystallography Open Database"}, "values": {"conductivity_W_per_m_K": 0.87, "conductivity_by_axis_W_per_m_K": {"a": 0.96, "b": 0.9, "c": 0.75}, "isotopically_pure_conductivity_W_per_m_K": 0.87, "conductivity_in_100_nm_grains_W_per_m_K": 0.8, "conductivity_by_axis_within_one_100_nm_grain_W_per_m_K": {"a": 0.86, "b": 0.85, "c": 0.69}, "frequency_below_which_heat_is_carried_in_100_nm_grains_cm-1": {"50%": 48, "90%": 183}, "percent_of_heat_by_the_lowest_three_branches_in_100_nm_grains": 59, "lattice_thermal_diffusivity_mm2_per_s": 0.4, "isochoric_heat_capacity_MJ_per_m3_K": 2.19, "heat_carriers": {"median_free_path_nm": 7.7, "median_speed_km_per_s": 2.3, "median_lifetime_ps": 2.9, "percent_of_heat_capacity_that_carries_half_the_heat": 0.56}, "frequency_below_which_heat_is_carried_cm-1": {"50%": 45, "90%": 163}, "percent_of_heat_by_frequency_cm-1": {"0 to 100": 86, "100 to 200": 6, "200 to 300": 1, "300 to 400": 1, "400 to 500": 1, "500 to 600": 3, "over 600": 3}, "percent_of_heat_by_branch": {"1": 28, "2": 19, "3": 17, "4": 4, "5": 8, "6": 1, "7 to 132": 23}, "modes_that_carry_the_most_heat": [{"branch": 1, "at": "q = (1/5, 0, 0)", "equivalent_wavevectors": 2, "frequency_cm-1": 17, "speed_km_per_s": 2.4, "lifetime_ps": 31, "percent_of_heat": 6.2}, {"branch": 1, "at": "q = (0, 0, 1/3)", "equivalent_wavevectors": 2, "frequency_cm-1": 18, "speed_km_per_s": 2.3, "lifetime_ps": 27, "percent_of_heat": 6.0}, {"branch": 3, "at": "q = (1/5, 0, 0)", "equivalent_wavevectors": 2, "frequency_cm-1": 37, "speed_km_per_s": 4.8, "lifetime_ps": 6.4, "percent_of_heat": 4.9}, {"branch": 3, "at": "q = (1/5, 1/7, 0)", "equivalent_wavevectors": 4, "frequency_cm-1": 53, "speed_km_per_s": 4.3, "lifetime_ps": 2.9, "percent_of_heat": 3.6}, {"branch": 5, "at": "q = (1/5, 0, 1/3)", "equivalent_wavevectors": 4, "frequency_cm-1": 50, "speed_km_per_s": 4.2, "lifetime_ps": 3.0, "percent_of_heat": 3.5}, {"branch": 3, "at": "q = (0, 1/7, 0)", "equivalent_wavevectors": 2, "frequency_cm-1": 41, "speed_km_per_s": 4.5, "lifetime_ps": 3.6, "percent_of_heat": 3.1}, {"branch": 2, "at": "q = (1/5, 1/7, 1/3)", "equivalent_wavevectors": 8, "frequency_cm-1": 36, "speed_km_per_s": 2.5, "lifetime_ps": 3.3, "percent_of_heat": 2.4}, {"branch": 5, "at": "q = (1/5, 1/7, 1/3)", "equivalent_wavevectors": 8, "frequency_cm-1": 61, "speed_km_per_s": 3.6, "lifetime_ps": 1.4, "percent_of_heat": 2.2}], "heat_capacity_weighted_anharmonic_linewidth_percent_of_frequency": 7.2, "that_linewidth_without_four_phonon_scattering_percent": 3.7, "cubic_forces_at_classical_thermal_displacements_percent_of_harmonic": 20, "four_phonon_percent_of_heat_carrying_phonons_scattering": 21, "tunnelling_percent_of_conductivity": 40}, "ground_state": {"method": "r²SCAN", "program": "dft", "energy_above_hull_meV_per_atom": 0, "magnetic_order": "none"}, "notes_on_the_results": {"notes": ["The conductivity would be 23% higher without four-phonon scattering, and unchanged in the relaxation-time approximation.", "Our own correction for the longest sound waves, which phono3py's mesh samples poorly, gives 11% of the conductivity.", "Tunnelling isn't calculated again for the mean values without four-phonon scattering, with one isotope of each element and in grains, but is held at 0.35 W/(m K).", "By the fitted force constants, the lowest optical mode at Γ is 48 cm⁻¹, moving the atoms mostly along a, with 74% of its kinetic energy on Ba (53% on Ba2 and 22% on Ba1) and 16% on O; and the lowest mode of the waves that double the cell, at q = (0, 0, 1/2), is 27 cm⁻¹, moving the atoms mostly along a, with 63% of its kinetic energy on Ba (34% on Ba2 and 30% on Ba1), 24% on O and 13% on P. Under 40 cm⁻¹ the fit can be off by tens of cm⁻¹, and can hide a weak instability.", "At 600 K its phonons are strongly damped. Heat then also shifts their frequencies, which is left out, and can change the value by a third or more.", "A separate calculation of its harmonic spectrum, by frozen waves, found no imaginary mode at its own wavevectors.", "The remaining notes are on the crystal's structure and ground state.", "Learned potentials relaxed some other structures of this formula and put them higher, and DFT didn't calculate them, so one may still be lower."]}, "run_times": {"this_property": ["Drawing of randomly displaced supercells: 3 s on 4 vCPUs (AMD EPYC).", "r²SCAN single point, 40 runs: from 12 s (132 atoms, 2 k-points) to 52 s (220 atoms, 2 k-points) on 16 vCPUs, summing to 20 min.", "r²SCAN DFPT permittivity and Born charges with their ground state (44 atoms, 16 k-points, further k-points of its own for the field's response): 57 s on 16 vCPUs (AMD EPYC).", "phono3py and FourPhonon, phonon Boltzmann transport with three-phonon scattering and randomly sampled four-phonon processes, after a fit of force constants to given forces (44 atoms, 105 three-phonon q-points): 8.2 min on 16 vCPUs (AMD EPYC).", "Together these used 7.7 vCPU-hours."]}}